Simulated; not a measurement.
{"formula": "PbTi2O6", "space_group": "C2/m", "property": "quasiparticle band gap", "method": {"name": "G₀W₀ from r²SCAN with the DFT code's correction for the incomplete basis, without phonons or spin–orbit coupling, but for the values that name the coupling", "program": "The DFT code, with the basis correction from", "known_error": "In our tests on 28 compounds of Ti, V or Cr, G₀W₀ from r²SCAN with the basis correction and the self-energy's diagonal alone missed 9 measured band gaps by 0.3 eV on average (by 6% in the median) and by 0.9 at worst, and was too wide in 7 and too narrow in 2. It lay from 0.27 eV below to 2.61 eV above the 19 measured optical gaps, which excitons can lower, and differed from them by 32% in the median. Spin–orbit coupling was included in 24 of those tests."}, "notes": ["For the gap with spin–orbit coupling, each band edge is moved as the coupling moves it in r²SCAN.", "Coordinates of k are in the reciprocal axes of the conventional cell."], "caution": "Some of these results are doubtful; see the notes after them.", "values": {"band_gap_eV": 2.17, "gap_type": "indirect", "valence_top_at": "near k = (0.45, 0.33, −0.6)", "conduction_bottom_at": "zone-boundary point k = (1, 0, 0)", "least_direct_gap_eV": 2.34, "least_direct_gap_at": "zone-boundary point k = (1, 0, 0)", "numerical_error_eV": 0.25, "quasiparticle_weight_at_valence_top": 0.72, "quasiparticle_weight_at_conduction_bottom": 0.77, "gap_between_the_same_states_in_r²SCAN_eV": 1.43, "gap_between_the_same_states_with_bare_exchange_eV": null, "band_gap_with_spin_orbit_eV": 2.19, "least_direct_gap_with_spin_orbit_eV": 2.36}, "structure": {"cell": {"a": 9.827, "b": 3.657, "c": 6.711, "beta": 115.84}, "sites": [["Pb", "2a", 0, 0, 0], ["Ti", "4i", 0.177, 0, 0.6155], ["O", "4i", 0.0156, 0, 0.6932], ["O", "4i", 0.2899, 0, 0.4145], ["O", "4i", 0.3484, 0, 0.8946]], "relaxed_in": "r²SCAN", "starting_structure": "a calculated one, made by putting other elements into a structure from the Materials Project or the Crystallography Open Database and relaxing it with the learned potential PET-OMat"}, "ground_state": {"method": "r²SCAN", "program": "dft", "energy_above_hull_meV_per_atom": 17, "band_gap_eV": 1.4, "band_gap_with_spin_orbit_eV": 1.42, "magnetic_order": "none"}, "notes_on_the_results": {"notes": ["In r²SCAN the valence-band top is at a point near k = (0, 0.4, 0.5), where G₀W₀'s band is too near its own top to tell which is higher.", "On 108 k-points, with the screening and the empty bands cut off at 100 eV, G₀W₀'s gap is an unconverged 2.11 eV between the final edge states. Extrapolating the mesh, from 72 and 108 points, changes that by −0.01 eV. The DFT code's own correction for the incomplete basis, taken from two further runs on that finer mesh, one without it and one with it and with the program's own choice of bands and screening cutoff, changes it by +0.07 eV. An edge lies between the mesh's points, where the correction is interpolated. The numerical error is about ±0.25 eV, mostly from the basis. The basis's share of that error isn't measured for this crystal, but is taken as 40% of the correction, and at least 0.25 eV.", "An edge lies at a k-point that only the coarser mesh has, so the gap with bare exchange isn't given.", "The compact d levels of Ti converge very slowly with the basis in GW, so where they form a band edge, the gap rests on the DFT code's correction for that basis, and may be off by a few tenths of an eV. Its accuracy isn't established for Ti, where the error may be larger.", "As is usual, this G₀W₀ takes only the self-energy's diagonal, and linearises the quasiparticle equation. The weights Z are from the runs without the basis correction.", "The DFT code gives the quasiparticle levels and their correction for the basis, and our own scripts extrapolate them in k-points and interpolate them onto a denser mesh of k-points."]}, "run_times": {"this_property": ["G₀W₀@r²SCAN quasiparticle energies with their ground state (9 atoms, 72 k-points, 283 bands, 100 eV screening cutoff): 25 s on 4 vCPUs (AMD EPYC).", "G₀W₀@r²SCAN quasiparticle energies with their ground state (9 atoms, 108 k-points, 283 bands, 100 eV screening cutoff): 12 s on 16 vCPUs (AMD EPYC).", "r²SCAN single point with band energies, 2 runs (9 atoms, 100 k-points): 5 s (bands at 1 k-point) and 6 s (bands at 51 k-points) on 4 vCPUs (Intel Xeon 6975P-C).", "G₀W₀@r²SCAN quasiparticle energies without the basis correction, with their ground state (9 atoms, 108 k-points, 283 bands, 100 eV screening cutoff): 47 s on 4 vCPUs (Intel Xeon).", "G₀W₀@r²SCAN quasiparticle energies with the basis correction, with their ground state (9 atoms, 108 k-points, 191 bands, 100 eV screening cutoff): 58 s on 4 vCPUs (Intel Xeon).", "r²SCAN+SOC single point with band energies (9 atoms, 100 k-points, with a search for the band edges over many further k-points): 21 s on 4 vCPUs (Intel Xeon Platinum 8488C).", "Together these used 14 vCPU-minutes."]}}